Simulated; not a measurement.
{"formula": "Na3InBi2", "space_group": "P2_1/c", "property": "plasma frequency and Fermi velocity", "method": {"name": "r²SCAN+rVV10", "program": "The DFT code and BoltzTraP2 26.3.1", "known_error": "In our tests on 28 metals, its plasma frequencies missed the measured ones by 13% in the median and were mostly too high, most of all in the magnets Fe and FeSn, at 1.7 and 2.6 times the measured."}, "notes": ["The remaining notes are on the crystal's structure and ground state.", "The ground state's band edges weren't searched for again with spin–orbit coupling, so its gap with that may be too wide. The ground state's two gaps alone don't show whether spin–orbit coupling has inverted the bands."], "caution": "Some of these results are doubtful; see the notes after them.", "values": {"plasma_frequency_eV": null, "rms_fermi_velocity_1e5_m_per_s": null, "resistivity_times_mean_free_path_1e-16_ohm_m2": null}, "structure": {"cell": {"a": 18.706, "b": 9.192, "c": 12.569, "beta": 98.81}, "sites": [["Na", "4e", 0.05, 0.1863, 0.0836], ["Na", "4e", 0.0713, 0.0667, 0.8061], ["Na", "4e", 0.119, 0.6816, 0.7677], ["Na", "4e", 0.219, 0.1783, 0.4252], ["Na", "4e", 0.2376, 0.0652, 0.1465], ["Na", "4e", 0.285, 0.6854, 0.1093], ["Na", "4e", 0.3889, 0.1512, 0.7554], ["Na", "4e", 0.4096, 0.0753, 0.48], ["Na", "4e", 0.4486, 0.6762, 0.4302], ["In", "4e", 0.094, 0.5638, 0.0508], ["In", "4e", 0.2515, 0.5763, 0.385], ["In", "4e", 0.417, 0.5617, 0.7172], ["Bi", "4e", 0.0425, 0.1086, 0.355], ["Bi", "4e", 0.1243, 0.6308, 0.5017], ["Bi", "4e", 0.2094, 0.1032, 0.6879], ["Bi", "4e", 0.2958, 0.6202, 0.8464], ["Bi", "4e", 0.3678, 0.0953, 0.0131], ["Bi", "4e", 0.4688, 0.6342, 0.1691]], "relaxed_in": "r²SCAN+rVV10", "starting_structure": "a measured one from the Crystallography Open Database"}, "ground_state": {"method": "r²SCAN+rVV10", "program": "dft", "energy_above_hull_meV_per_atom": 0, "magnetic_order": "none"}, "notes_on_the_results": {"notes": ["The sums over the Fermi surface are at 300 K, without spin–orbit coupling. The plasma frequency is Drude's, unscreened. All electrons are taken to have one mean free path λ, which isn't calculated. Correlations that make electrons heavier are left out. The figures below failed a check, so they are only a guide, and aren't given as values.", "The plasma frequency is 0.21 eV at 7° from [10−1] and 0.13 across that direction, with a root mean square of 0.16. The root-mean-square velocity is 4.46 × 10⁵ m/s. On their own k-mesh, these sums have 0.001 states per eV and atom at the Fermi level.", "The resistivity times λ is 6000 × 10⁻¹⁶ Ω m² at 6° from [10−1], 15000 along b and 16000 at 17° from [101], with a harmonic mean of 10000. A product of over 999 isn't given as a value, since it is only rough, and the k-mesh's noise can make it far too low.", "With under 0.02 states per eV and atom at the Fermi level the sums are unsure, since the k-meshes may miss or misjudge such small pockets of carriers. The valence and conduction bands overlap by next to nothing, if at all, so the number of carriers depends strongly on the temperature.", "A plasma frequency under 0.2 eV may be mostly the k-mesh's noise.", "These figures fail our check of the slopes at some points, where the interpolated ones are about 8% too shallow.", "The remaining notes are on the crystal's structure and ground state.", "The ground state's bands, in r²SCAN+rVV10, touch or overlap only slightly, and that functional can close a real gap."]}, "run_times": {"this_property": ["r²SCAN+rVV10 single point with band energies, 13 runs (72 atoms, 32 k-points): from 2.2 min (bands at 14 k-points) to 34 min (bands at 533 k-points) on 16 vCPUs (Intel Xeon), summing to 3.9 h.", "BoltzTraP2, band interpolation and Boltzmann transport, 6 runs (72 atoms): from 2 s (7 bands, 14 irreducible k-points) to 7 s (8 bands, 1,600 irreducible k-points) on 4 vCPUs, summing to 20 s.", "Together these used 63 vCPU-hours."]}}